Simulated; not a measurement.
{"material": "amorphous Si₆₂Ba₃₃Sr₅ oxynitride with 35% N", "family": "silicate glasses and oxynitrides", "design": {"base": "Si", "second": "Ba", "second_percent": 33, "third": "Sr", "third_percent": 5, "fourth": null, "fourth_percent": 0, "nitrogen": 35}, "nominal_atomic_percent": {"Ba": 13.87, "N": 20.29, "O": 37.67, "Si": 26.06, "Sr": 2.1}, "method": "One cell of this glass, which learned potentials quenched from the melt and DFT then relaxed. One cell's values scatter about the glass's. Springs kept the hot anions from pairing. So fast a quench leaves more disorder than a real glass has, and the composition may really crystallise or unmix. VASP then calculated the cells in r²SCAN+rVV10 at one k-point, without spin. A cell counts as relaxed if no force is over 0.15 eV/Å. A learned potential proposes how the ions follow a strain or a field, and directions in which it slides are pinned. That can leave one cell's modulus a fifth too high. The moduli are Voigt's averages, an upper bound. Neighbours are counted within 1.32 times the cation's usual distance to its three nearest anions, and their means are over the cations. The mean bond length averages each kind of bond's median. The formation energy is from the elements' crystals and molecules, whose runs had their own cutoff and k-meshes, with no correction. The electrons' responses are plain r²SCAN's. The spectrum is of independent electrons on a finer mesh, with the empty bands raised by HSE06's shift. Tauc's line is fitted where α is 30,000 to 200,000 per cm, and no gap is given where it ends well below the cells' lowest transitions. The index is at 633 nm, from ε∞ in a finite field, with that spectrum's dispersion.", "check_against_measurements": {"summary": "Against measurements on dense films and bulk glasses of oxides and oxynitrides, this method's mean error, and its root-mean-square error in a change, were: density 1% low and 5% (45 cases); Young's modulus 18% low and 21% (29 cases); index 1% high and 3% (34 cases); dielectric constant κ 3% low and 37% (76 cases); Tauc gap 13% low and 23% (31 cases, and 1 with no value). Over amorphous materials of all sorts, they were 1% high and 2% for 50 bond lengths, and 1% high and 13% for 53 coordination numbers. No formation energy or thermal conductivity was compared.", "properties": {"density": {"bar": "met", "least_change_taken_as_resolved": "12%"}, "Young's modulus": {"bar": "missed, with an error in a change of 21% (23% among films), against a bar of 11% and 64% for predicting no change", "least_change_taken_as_resolved": "26%"}, "refractive index": {"bar": "missed, with an error in a change of 4.1% among films, against a bar of 3.5% and 19% for predicting no change", "least_change_taken_as_resolved": "7%"}, "dielectric constant κ": {"bar": "missed, with an error in a change of 37% (45% among films), against a bar of 15% and 90% for predicting no change", "least_change_taken_as_resolved": "57%"}, "Tauc gap": {"bar": "missed, with an error in a change of 23%, against a bar of 9% and 39% for predicting no change", "least_change_taken_as_resolved": "26%"}, "mean bond length": {"bar": "missed, with an error in a change of 2.7% among films, against a bar of 2% and 22% for predicting no change", "least_change_taken_as_resolved": "4%"}, "mean coordination number": {"bar": "missed, with an error in a change of 13% (15% among films), against a bar of 10% and 69% for predicting no change", "least_change_taken_as_resolved": "17%"}}}, "atoms_in_the_cell": {"Ba": 14, "N": 20, "O": 36, "Si": 25, "Sr": 2}, "density_g_per_cm3": 4.004, "youngs_modulus_gpa": 70.941, "mean_coordination": 5.488, "mean_bond_length_angstrom": 2.337, "formation_energy_ev_per_atom": -2.415, "static_dielectric_constant": 10.426, "refractive_index": 1.803, "tauc_gap_ev": 4.364, "bulk_modulus_gpa": 59.451, "shear_modulus_gpa": 27.262, "electronic_dielectric_constant": 3.168, "hse06_gap_between_levels_at_gamma_ev": 4.22, "failures": [], "structure_from_the_learned_potential": {"cubic_cell_side_angstrom": 11.523, "positions_angstrom": {"Ba": [[1.206, 1.424, 10.585], [6.471, 8.489, 8.105], [5.087, 2.891, 5.702], [1.75, 0.247, 6.62], [10.124, 6.571, 6.986], [6.274, 4.369, 1.965], [7.106, 7.826, 0.194], [1.636, 8.004, 0.506], [10.491, 3.665, 0.928], [11.008, 9.666, 4.361], [8.485, 2.155, 3.971], [4.533, 7.489, 3.867], [2.449, 2.409, 3.346], [10.1, 9.961, 11.025]], "N": [[6.969, 11.477, 3.257], [5.58, 2.503, 8.354], [11.145, 7.104, 3.044], [1.12, 4.209, 10.454], [7.34, 7.222, 5.009], [11.036, 4.94, 4.977], [0.974, 8.735, 6.939], [0.49, 4.361, 7.648], [7.973, 2.049, 9.568], [1.576, 10.215, 9.362], [5.109, 6.012, 8.478], [6.485, 11.318, 8.418], [1.437, 2.872, 5.795], [11.374, 7.994, 9.482], [3.8, 0.588, 9.374], [10.124, 5.417, 9.507], [3.263, 9.542, 2.282], [1.481, 11.325, 3.696], [10.305, 7.089, 0.325], [8.367, 6.672, 2.357]], "O": [[7.114, 4.358, 4.591], [2.726, 2.603, 8.153], [3.96, 4.691, 3.377], [8.025, 10.211, 1.082], [5.972, 5.49, 11.009], [2.809, 4.153, 1.053], [3.714, 3.165, 10.425], [4.177, 11.398, 3.955], [1.492, 6.955, 4.916], [10.064, 0.783, 8.246], [1.37, 5.035, 2.989], [4.168, 9.883, 8.409], [0.106, 10.347, 1.512], [7.815, 5.462, 6.976], [10.668, 2.881, 9.551], [3.215, 6.687, 1.854], [9.987, 0.91, 10.949], [10.164, 2.707, 6.307], [5.317, 2.074, 3.154], [4.976, 0.052, 1.411], [8.716, 7.741, 9.655], [7.895, 1.611, 6.891], [3.598, 10.049, 11.158], [2.762, 9.289, 4.983], [3.19, 4.773, 6.853], [8.688, 9.225, 3.52], [5.349, 5.691, 5.868], [5.08, 7.879, 10.344], [9.926, 0.201, 5.635], [3.316, 5.847, 10.58], [8.244, 2.828, 1.563], [4.274, 0.429, 6.659], [3.481, 7.366, 6.584], [6.567, 8.672, 2.737], [2.366, 0.298, 1.146], [0.303, 1.565, 1.878]], "Si": [[2.129, 8.057, 5.949], [4.852, 11.415, 8.05], [4.278, 5.972, 7.082], [3.221, 10.498, 9.627], [9.952, 6.936, 1.918], [2.69, 4.387, 10.93], [11.418, 4.358, 9.291], [7.036, 5.649, 5.58], [2.888, 10.367, 3.692], [9.583, 1.667, 9.586], [0.929, 0.078, 2.084], [4.847, 6.305, 10.114], [0.851, 8.908, 8.594], [10.12, 6.978, 10.135], [7.82, 7.749, 3.536], [4.09, 2.27, 9.091], [3.605, 10.696, 1.129], [2.878, 5.22, 2.319], [9.518, 1.241, 6.759], [0.426, 5.974, 4.017], [11.456, 3.702, 6.027], [5.407, 0.476, 3.008], [2.015, 3.7, 7.166], [7.538, 10.07, 2.619], [6.961, 1.427, 8.347]], "Sr": [[7.382, 0.979, 0.335], [7.307, 4.532, 9.108]]}}, "structure_relaxed_by_dft": {"cubic_cell_side_angstrom": 11.488, "positions_angstrom": {"Ba": [[1.21, 1.409, 10.559], [6.466, 8.433, 8.011], [5.164, 2.867, 5.671], [1.694, 0.243, 6.641], [10.102, 6.562, 6.952], [6.251, 4.41, 1.958], [7.015, 7.879, 0.207], [1.605, 7.977, 0.513], [10.52, 3.713, 0.922], [11.027, 9.588, 4.369], [8.573, 2.238, 3.932], [4.524, 7.462, 3.85], [2.484, 2.395, 3.329], [10.101, 9.937, 11.036]], "N": [[6.993, 0.044, 3.25], [5.557, 2.486, 8.34], [11.07, 7.082, 3.041], [1.095, 4.185, 10.436], [7.361, 7.253, 5.056], [10.97, 4.889, 4.931], [0.974, 8.706, 6.937], [0.503, 4.382, 7.602], [7.959, 2.018, 9.526], [1.538, 10.145, 9.396], [5.102, 5.944, 8.449], [6.432, 11.263, 8.355], [1.428, 2.843, 5.769], [11.28, 7.938, 9.43], [3.76, 0.565, 9.329], [10.066, 5.355, 9.495], [3.266, 9.503, 2.297], [1.499, 11.299, 3.726], [10.25, 7.036, 0.324], [8.287, 6.706, 2.36]], "O": [[7.147, 4.384, 4.551], [2.685, 2.589, 8.151], [3.932, 4.702, 3.401], [8.021, 10.211, 1.09], [5.929, 5.493, 11.0], [2.807, 4.141, 1.054], [3.685, 3.135, 10.408], [4.199, 11.384, 3.935], [1.45, 6.941, 4.901], [10.009, 0.694, 8.21], [1.343, 5.035, 2.949], [4.1, 9.828, 8.351], [0.097, 10.297, 1.573], [7.817, 5.429, 6.968], [10.685, 2.821, 9.42], [3.221, 6.675, 1.83], [9.994, 0.921, 10.919], [10.144, 2.664, 6.313], [5.278, 2.114, 3.092], [4.986, 0.04, 1.394], [8.627, 7.674, 9.624], [7.853, 1.588, 6.851], [3.599, 10.006, 11.132], [2.776, 9.254, 4.991], [3.226, 4.703, 6.786], [8.691, 9.246, 3.533], [5.368, 5.691, 5.834], [5.04, 7.87, 10.258], [9.893, 0.165, 5.59], [3.28, 5.835, 10.526], [8.246, 2.912, 1.529], [4.214, 0.432, 6.609], [3.467, 7.308, 6.562], [6.542, 8.721, 2.784], [2.355, 0.28, 1.155], [0.302, 1.565, 1.909]], "Si": [[2.123, 8.024, 5.942], [4.801, 11.354, 7.991], [4.281, 5.922, 7.047], [3.197, 10.441, 9.605], [9.874, 6.923, 1.915], [2.672, 4.37, 10.896], [11.383, 4.331, 9.241], [7.053, 5.656, 5.567], [2.908, 10.345, 3.705], [9.57, 1.637, 9.533], [0.93, 0.075, 2.122], [4.819, 6.288, 10.067], [0.824, 8.857, 8.59], [10.039, 6.926, 10.105], [7.801, 7.785, 3.565], [4.065, 2.247, 9.065], [3.607, 10.651, 1.138], [2.867, 5.215, 2.316], [9.473, 1.194, 6.726], [0.395, 5.946, 3.994], [11.419, 3.675, 6.0], [5.415, 0.513, 2.979], [2.015, 3.678, 7.127], [7.54, 10.102, 2.638], [6.926, 1.405, 8.318]], "Sr": [[7.393, 1.033, 0.355], [7.306, 4.529, 9.114]]}}, "run_times": ["melt and quench on the learned potential PET-MAD-S 1.6 (with VASP's single points, to correct its pressure), 6 runs (97 to 100 atoms): 5,127 to 6,934 s each on 4 vCPUs (AMD EPYC, Intel Xeon).", "r²SCAN+rVV10 relaxation in VASP, 6 runs (97 to 100 atoms): 915 to 1,745 s each on 16 vCPUs (AMD EPYC).", "r²SCAN response to a field in VASP, 4 runs (97 to 100 atoms): 1,067 to 2,643 s each on 16 vCPUs (AMD EPYC, Intel Xeon).", "r²SCAN+rVV10 force constants in VASP, 4 runs (97 to 100 atoms): 654 to 891 s each on 16 vCPUs (AMD EPYC).", "r²SCAN+rVV10 elastic constants in VASP, 6 runs (97 to 100 atoms): 788 to 1,415 s each on 16 vCPUs (AMD EPYC, Intel Xeon).", "HSE06 levels in VASP, 4 runs (97 to 100 atoms): 214 to 232 s each on 16 vCPUs (Intel Xeon).", "r²SCAN optical spectrum in VASP, 4 runs (97 to 100 atoms): 798 to 1,164 s each on 16 vCPUs (AMD EPYC)."]}